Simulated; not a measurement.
{"material": "amorphous Ho₀.₇Ta₀.₃O₁.₈ on 4H-SiC", "family": "amorphous insulators on GaN and silicon carbide", "design": {"channel": "4H-SiC", "host": "Ho", "guest": "Ta", "share": 0.3, "nitrogen": 0}, "what": "one periodic stack of amorphous Ho₀.₇Ta₀.₃O₁.₈ and 4H-SiC(0001), with two interfaces", "formula": "Ho21Ta9C120H24O66Si120", "method": "Quenched from the melt with the learned potential PET-MAD, and partly relaxed in r²SCAN (our DFT code) with the channel's inner planes held. The barriers use this stack's line-up, HSE06 edges for the channel, and dielectric-dependent PBE0 edges for the vibrating glass. The channel is two mirrored halves, whose backs are capped with hydrogen and face each other across a gap.", "check_against_measurements": {"summary": "Barriers for holes were compared with 18 photoemission values from three groups, mostly of simple oxides on GaN. A change of insulator within one group's values was 0.63 eV off, against 1.03 eV for predicting no change, but among the metal oxides alone it was hardly better than predicting no change. Barriers for electrons failed the same check (1.6 eV off, no better than no change), and oxynitrides, the interface's own dipole and the other properties are unchecked.", "properties": {"barrier for holes": {"bar": "missed, with an error in a change of 0.63 eV, where 0.5 was allowed and predicting no change gives 1.03", "least_change_taken_as_resolved": "0.65 eV"}}, "failed": {"barrier for electrons": "an error in a change of 1.63 eV, against a bar of 0.50 and 1.60 for predicting no change"}}, "known_limit": "Against 12 measured cases on GaN and SiC, ten of this method's conduction edges were within about 0.8 eV, as often high as low. MgO's was about 3 eV too low, and that of an oxide of Al and Ti 1.5 eV too high. So a change in the barrier for electrons between insulators was no better than predicting none. Where our DFT code holds a lanthanide's 4f shell in the core, it uses pslibrary's PAW files with an added f projector. That projector was set by agreement with VASP, so a repeat in VASP isn't wholly independent.", "caveats": ["The learned potential treated Ho as Y. DFT has Ho with its 4f shell in the core, so the edges leave out any 4f levels.", "By our own rule, a cell is partly crystallised if its cations' strongest Bragg peak is over half a perfect crystal's. Glassy ones have 0.15 to 0.4 of it, and some lie between.", "The hybrid's gaps of these glasses can miss those of real films by about 2 eV either way. Silica's is 9.9 eV against a measured 8.9 (Afanas'ev and Stesmans, 2000), and MgO's barriers on GaN are 2.3 eV for holes and 0.1 for electrons, against a measured 1.2 and 2.8 (Supardan and colleagues, 2019)."], "quench_ps": 13.8, "partly_crystallised": false, "strongest_bragg_peak_of_the_cations": 0.233, "barriers_ev": {"electrons": 0.779, "holes": 2.129}, "r2scan_gap_at_one_k_point_ev": 2.328, "largest_force_left_ev_angstrom": 0.079, "structure_from_learned_potential": {"lattice_angstrom": [[9.228, 5.328, 0.0], [-9.228, 5.328, 0.0], [0.0, 0.0, 44.591]], "sites_fractional": [["Si", 0.9975, 0.5064, 0.6164], ["Si", 0.1688, 0.8421, 0.6166], ["Si", 0.0044, 0.009, 0.6153], ["Si", 0.1663, 0.3386, 0.6152], ["Si", 0.334, 0.6694, 0.6146], ["Si", 0.3342, 0.178, 0.6158], ["Si", 0.501, 0.5068, 0.6169], ["Si", 0.6721, 0.8379, 0.615], ["Si", 0.5022, 0.0005, 0.6147], ["Si", 0.6653, 0.3375, 0.6155], ["Si", 0.836, 0.6729, 0.6176], ["Si", 0.834, 0.1704, 0.6064], ["C", 0.1663, 0.6716, 0.6018], ["C", 0.3365, 0.0074, 0.6021], ["C", 0.1681, 0.1733, 0.6004], ["C", 0.3337, 0.5036, 0.6007], ["C", 0.5023, 0.8355, 0.6005], ["C", 0.5012, 0.3398, 0.6011], ["C", 0.6693, 0.6703, 0.6017], ["C", 0.8361, 0.0046, 0.5998], ["C", 0.6659, 0.1696, 0.6005], ["C", 0.8327, 0.5043, 0.6015], ["C", 0.0015, 0.8387, 0.6017], ["C", 0.9997, 0.34, 0.601], ["Si", 0.1662, 0.6679, 0.5589], ["Si", 0.3332, 0.001, 0.5589], ["Si", 0.1676, 0.1678, 0.5584], ["Si", 0.334, 0.5005, 0.5585], ["Si", 0.4999, 0.8329, 0.5583], ["Si", 0.5, 0.3351, 0.5587], ["Si", 0.6669, 0.6665, 0.559], ["Si", 0.8338, 0.9999, 0.5572], ["Si", 0.6657, 0.167, 0.5574], ["Si", 0.8332, 0.5017, 0.5589], ["Si", 0.0003, 0.8338, 0.559], ["Si", 0.0007, 0.3354, 0.5576], ["C", 0.1667, 0.5, 0.5441], ["C", 0.3333, 0.8333, 0.5441], ["C", 0.1667, 1.0, 0.5441], ["C", 0.3333, 0.3333, 0.5441], ["C", 0.5, 0.6667, 0.5441], ["C", 0.5, 0.1667, 0.5441], ["C", 0.6667, 0.5, 0.5441], ["C", 0.8333, 0.8333, 0.5441], ["C", 0.6667, 1.0, 0.5441], ["C", 0.8333, 0.3333, 0.5441], ["C", 0.0, 0.6667, 0.5441], ["C", 0.0, 0.1667, 0.5441], ["Si", 0.1667, 0.5, 0.5016], ["Si", 0.3333, 0.8333, 0.5016], ["Si", 0.1667, 1.0, 0.5016], ["Si", 0.3333, 0.3333, 0.5016], ["Si", 0.5, 0.6667, 0.5016], ["Si", 0.5, 0.1667, 0.5016], ["Si", 0.6667, 0.5, 0.5016], ["Si", 0.8333, 0.8333, 0.5016], ["Si", 0.6667, 1.0, 0.5016], ["Si", 0.8333, 0.3333, 0.5016], ["Si", 0.0, 0.6667, 0.5016], ["Si", 0.0, 0.1667, 0.5016], ["C", 0.1667, 0.6667, 0.4875], ["C", 0.3333, 0.0, 0.4875], ["C", 0.1667, 0.1667, 0.4875], ["C", 0.3333, 0.5, 0.4875], ["C", 0.5, 0.8333, 0.4875], ["C", 0.5, 0.3333, 0.4875], ["C", 0.6667, 0.6667, 0.4875], ["C", 0.8333, 0.0, 0.4875], ["C", 0.6667, 0.1667, 0.4875], ["C", 0.8333, 0.5, 0.4875], ["C", 0.0, 0.8333, 0.4875], ["C", 0.0, 0.3333, 0.4875], ["Si", 0.1667, 0.6667, 0.4452], ["Si", 0.3333, 0.0, 0.4452], ["Si", 0.1667, 0.1667, 0.4452], ["Si", 0.3333, 0.5, 0.4452], ["Si", 0.5, 0.8333, 0.4452], ["Si", 0.5, 0.3333, 0.4452], ["Si", 0.6667, 0.6667, 0.4452], ["Si", 0.8333, 0.0, 0.4452], ["Si", 0.6667, 0.1667, 0.4452], ["Si", 0.8333, 0.5, 0.4452], ["Si", 0.0, 0.8333, 0.4452], ["Si", 0.0, 0.3333, 0.4452], ["C", 1.0, 0.5, 0.4312], ["C", 0.1667, 0.8333, 0.4312], ["C", 0.0, 0.0, 0.4312], ["C", 0.1667, 0.3333, 0.4312], ["C", 0.3333, 0.6667, 0.4312], ["C", 0.3333, 0.1667, 0.4312], ["C", 0.5, 0.5, 0.4312], ["C", 0.6667, 0.8333, 0.4312], ["C", 0.5, 1.0, 0.4312], ["C", 0.6667, 0.3333, 0.4312], ["C", 0.8333, 0.6667, 0.4312], ["C", 0.8333, 0.1667, 0.4312], ["Si", 1.0, 0.5, 0.3887], ["Si", 0.1667, 0.8333, 0.3887], ["Si", 0.0, 0.0, 0.3887], ["Si", 0.1667, 0.3333, 0.3887], ["Si", 0.3333, 0.6667, 0.3887], ["Si", 0.3333, 0.1667, 0.3887], ["Si", 0.5, 0.5, 0.3887], ["Si", 0.6667, 0.8333, 0.3887], ["Si", 0.5, 1.0, 0.3887], ["Si", 0.6667, 0.3333, 0.3887], ["Si", 0.8333, 0.6667, 0.3887], ["Si", 0.8333, 0.1667, 0.3887], ["C", 0.1667, 0.6667, 0.3746], ["C", 0.3333, 0.0, 0.3746], ["C", 0.1667, 0.1667, 0.3746], ["C", 0.3333, 0.5, 0.3746], ["C", 0.5, 0.8333, 0.3746], ["C", 0.5, 0.3333, 0.3746], ["C", 0.6667, 0.6667, 0.3746], ["C", 0.8333, 0.0, 0.3746], ["C", 0.6667, 0.1667, 0.3746], ["C", 0.8333, 0.5, 0.3746], ["C", 0.0, 0.8333, 0.3746], ["C", 0.0, 0.3333, 0.3746], ["H", 0.1667, 0.6667, 0.3506], ["H", 0.3333, 0.0, 0.3506], ["H", 0.1667, 0.1667, 0.3506], ["H", 0.3333, 0.5, 0.3506], ["H", 0.5, 0.8333, 0.3506], ["H", 0.5, 0.3333, 0.3506], ["H", 0.6667, 0.6667, 0.3506], ["H", 0.8333, 0.0, 0.3506], ["H", 0.6667, 0.1667, 0.3506], ["H", 0.8333, 0.5, 0.3506], ["H", 0.0, 0.8333, 0.3506], ["H", 0.0, 0.3333, 0.3506], ["Si", 0.999, 0.5009, 0.0001], ["Si", 0.1623, 0.828, 0.9993], ["Si", 0.0005, 0.9999, 0.0005], ["Si", 0.1711, 0.3369, 0.0003], ["Si", 0.3382, 0.6724, 0.9996], ["Si", 0.3346, 0.167, 0.9992], ["Si", 0.5053, 0.5033, 0.9996], ["Si", 0.6666, 0.8396, 0.0014], ["Si", 0.4982, 0.9997, 0.0008], ["Si", 0.6679, 0.3314, 0.9987], ["Si", 0.8368, 0.6692, 0.0027], ["Si", 0.8406, 0.1668, 0.0005], ["C", 0.1673, 0.6657, 0.0137], ["C", 0.3299, 0.9983, 0.0135], ["C", 0.168, 0.1679, 0.0138], ["C", 0.3376, 0.5034, 0.0131], ["C", 0.5004, 0.836, 0.0155], ["C", 0.5018, 0.3339, 0.0133], ["C", 0.6687, 0.6705, 0.0142], ["C", 0.8362, 0.0007, 0.015], ["C", 0.6698, 0.1665, 0.0133], ["C", 0.8322, 0.499, 0.0145], ["C", 0.0026, 0.8358, 0.015], ["C", 0.0039, 0.3368, 0.014], ["Si", 0.1669, 0.6666, 0.0562], ["Si", 0.3323, 0.9995, 0.0561], ["Si", 0.167, 0.1668, 0.0563], ["Si", 0.3341, 0.5007, 0.0561], ["Si", 0.4999, 0.8338, 0.057], ["Si", 0.5003, 0.3333, 0.056], ["Si", 0.6666, 0.6672, 0.0567], ["Si", 0.8338, 0.0001, 0.0569], ["Si", 0.6672, 0.1667, 0.0561], ["Si", 0.8328, 0.4992, 0.0567], ["Si", 0.001, 0.8343, 0.0569], ["Si", 0.0008, 0.3342, 0.0565], ["C", 0.1667, 0.5, 0.0705], ["C", 0.3333, 0.8333, 0.0705], ["C", 0.1667, 1.0, 0.0705], ["C", 0.3333, 0.3333, 0.0705], ["C", 0.5, 0.6667, 0.0705], ["C", 0.5, 0.1667, 0.0705], ["C", 0.6667, 0.5, 0.0705], ["C", 0.8333, 0.8333, 0.0705], ["C", 0.6667, 1.0, 0.0705], ["C", 0.8333, 0.3333, 0.0705], ["C", 0.0, 0.6667, 0.0705], ["C", 0.0, 0.1667, 0.0705], ["Si", 0.1667, 0.5, 0.1129], ["Si", 0.3333, 0.8333, 0.1129], ["Si", 0.1667, 1.0, 0.1129], ["Si", 0.3333, 0.3333, 0.1129], ["Si", 0.5, 0.6667, 0.1129], ["Si", 0.5, 0.1667, 0.1129], ["Si", 0.6667, 0.5, 0.1129], ["Si", 0.8333, 0.8333, 0.1129], ["Si", 0.6667, 1.0, 0.1129], ["Si", 0.8333, 0.3333, 0.1129], ["Si", 0.0, 0.6667, 0.1129], ["Si", 0.0, 0.1667, 0.1129], ["C", 0.1667, 0.6667, 0.1271], ["C", 0.3333, 0.0, 0.1271], ["C", 0.1667, 0.1667, 0.1271], ["C", 0.3333, 0.5, 0.1271], ["C", 0.5, 0.8333, 0.1271], ["C", 0.5, 0.3333, 0.1271], ["C", 0.6667, 0.6667, 0.1271], ["C", 0.8333, 0.0, 0.1271], ["C", 0.6667, 0.1667, 0.1271], ["C", 0.8333, 0.5, 0.1271], ["C", 0.0, 0.8333, 0.1271], ["C", 0.0, 0.3333, 0.1271], ["Si", 0.1667, 0.6667, 0.1694], ["Si", 0.3333, 0.0, 0.1694], ["Si", 0.1667, 0.1667, 0.1694], ["Si", 0.3333, 0.5, 0.1694], ["Si", 0.5, 0.8333, 0.1694], ["Si", 0.5, 0.3333, 0.1694], ["Si", 0.6667, 0.6667, 0.1694], ["Si", 0.8333, 0.0, 0.1694], ["Si", 0.6667, 0.1667, 0.1694], ["Si", 0.8333, 0.5, 0.1694], ["Si", 0.0, 0.8333, 0.1694], ["Si", 0.0, 0.3333, 0.1694], ["C", 1.0, 0.5, 0.1834], ["C", 0.1667, 0.8333, 0.1834], ["C", 0.0, 0.0, 0.1834], ["C", 0.1667, 0.3333, 0.1834], ["C", 0.3333, 0.6667, 0.1834], ["C", 0.3333, 0.1667, 0.1834], ["C", 0.5, 0.5, 0.1834], ["C", 0.6667, 0.8333, 0.1834], ["C", 0.5, 1.0, 0.1834], ["C", 0.6667, 0.3333, 0.1834], ["C", 0.8333, 0.6667, 0.1834], ["C", 0.8333, 0.1667, 0.1834], ["Si", 1.0, 0.5, 0.2259], ["Si", 0.1667, 0.8333, 0.2259], ["Si", 0.0, 0.0, 0.2259], ["Si", 0.1667, 0.3333, 0.2259], ["Si", 0.3333, 0.6667, 0.2259], ["Si", 0.3333, 0.1667, 0.2259], ["Si", 0.5, 0.5, 0.2259], ["Si", 0.6667, 0.8333, 0.2259], ["Si", 0.5, 1.0, 0.2259], ["Si", 0.6667, 0.3333, 0.2259], ["Si", 0.8333, 0.6667, 0.2259], ["Si", 0.8333, 0.1667, 0.2259], ["C", 0.1667, 0.6667, 0.24], ["C", 0.3333, 0.0, 0.24], ["C", 0.1667, 0.1667, 0.24], ["C", 0.3333, 0.5, 0.24], ["C", 0.5, 0.8333, 0.24], ["C", 0.5, 0.3333, 0.24], ["C", 0.6667, 0.6667, 0.24], ["C", 0.8333, 0.0, 0.24], ["C", 0.6667, 0.1667, 0.24], ["C", 0.8333, 0.5, 0.24], ["C", 0.0, 0.8333, 0.24], ["C", 0.0, 0.3333, 0.24], ["H", 0.1667, 0.6667, 0.264], ["H", 0.3333, 0.0, 0.264], ["H", 0.1667, 0.1667, 0.264], ["H", 0.3333, 0.5, 0.264], ["H", 0.5, 0.8333, 0.264], ["H", 0.5, 0.3333, 0.264], ["H", 0.6667, 0.6667, 0.264], ["H", 0.8333, 0.0, 0.264], ["H", 0.6667, 0.1667, 0.264], ["H", 0.8333, 0.5, 0.264], ["H", 0.0, 0.8333, 0.264], ["H", 0.0, 0.3333, 0.264], ["O", 0.2196, 0.0405, 0.7096], ["Ho", 0.6883, 0.6987, 0.9371], ["O", 0.4057, 0.3697, 0.7305], ["O", 0.5142, 0.9993, 0.6513], ["O", 0.9058, 0.873, 0.737], ["O", 0.025, 0.7947, 0.9082], ["O", 0.4257, 0.1627, 0.7605], ["O", 0.601, 0.7992, 0.7213], ["Ho", 0.7968, 0.2581, 0.9292], ["O", 0.7946, 0.4965, 0.8462], ["O", 0.3909, 0.6462, 0.8254], ["Ho", 0.5043, 0.3403, 0.9296], ["O", 0.8603, 0.9718, 0.8189], ["O", 0.1441, 0.6823, 0.7686], ["O", 0.0179, 0.7076, 0.7083], ["Ta", 0.5822, 0.0726, 0.8705], ["Ta", 0.0643, 0.1728, 0.9368], ["O", 0.6607, 0.8492, 0.9649], ["Ho", 0.3383, 0.2097, 0.8641], ["O", 0.9375, 0.4271, 0.7191], ["O", 0.851, 0.6806, 0.966], ["O", 0.1558, 0.3442, 0.651], ["O", 0.5313, 0.7263, 0.913], ["O", 0.0084, 0.3722, 0.8366], ["Ho", 0.3127, 0.3732, 0.6817], ["Ho", 0.011, 0.8873, 0.685], ["O", 0.5521, 0.8878, 0.862], ["Ho", 0.3122, 0.9023, 0.7525], ["O", 0.9088, 0.7441, 0.8067], ["Ho", 0.9457, 0.6842, 0.7538], ["Ta", 0.9219, 0.4446, 0.8627], ["O", 0.6904, 0.1261, 0.8291], ["O", 0.4838, 0.9902, 0.9644], ["O", 0.9933, 0.5098, 0.6533], ["O", 0.9655, 0.2162, 0.9099], ["O", 0.6942, 0.6845, 0.8555], ["O", 0.6261, 0.0339, 0.9135], ["O", 0.111, 0.9776, 0.8444], ["Ho", 0.415, 0.0863, 0.6817], ["O", 0.3365, 0.6751, 0.6515], ["O", 0.1004, 0.1552, 0.7921], ["Ho", 0.2513, 0.9792, 0.9279], ["O", 0.3369, 0.1668, 0.9625], ["Ho", 0.8046, 0.4815, 0.684], ["Ta", 0.9543, 0.6304, 0.9337], ["O", 0.3294, 0.8357, 0.9118], ["O", 0.4546, 0.152, 0.9017], ["O", 0.5238, 0.5126, 0.9628], ["O", 0.755, 0.0263, 0.7688], ["O", 0.7608, 0.5476, 0.9184], ["O", 0.6606, 0.3244, 0.6516], ["O", 0.7533, 0.2655, 0.8801], ["O", 0.3578, 0.6967, 0.9636], ["Ta", 0.0271, 0.9599, 0.8068], ["O", 0.3337, 0.1948, 0.6527], ["O", 0.4501, 0.9361, 0.7901], ["O", 0.6013, 0.264, 0.7094], ["O", 0.9715, 0.4977, 0.9053], ["O", 0.8688, 0.1688, 0.9646], ["O", 0.135, 0.9379, 0.7734], ["O", 0.0723, 0.6392, 0.8509], ["Ho", 0.6559, 0.5469, 0.8141], ["O", 0.69, 0.8532, 0.6507], ["O", 0.4307, 0.4156, 0.8905], ["O", 0.371, 0.8774, 0.7058], ["O", 0.6682, 0.3223, 0.962], ["Ho", 0.5289, 0.1738, 0.804], ["O", 0.1368, 0.8063, 0.9627], ["Ta", 0.4785, 0.8507, 0.934], ["Ho", 0.9145, 0.1912, 0.8027], ["O", 0.1741, 0.331, 0.963], ["O", 0.0948, 0.249, 0.7227], ["Ho", 0.1772, 0.5915, 0.81], ["Ho", 0.4797, 0.6265, 0.869], ["Ta", 0.5726, 0.3599, 0.7406], ["O", 0.673, 0.3978, 0.78], ["O", 0.9999, 0.0038, 0.963], ["Ho", 0.5214, 0.8237, 0.6787], ["O", 0.6479, 0.7246, 0.7827], ["O", 0.0751, 0.3983, 0.7768], ["O", 0.9813, 0.5042, 0.9633], ["O", 0.1805, 0.1374, 0.9108], ["Ho", 0.9299, 0.7426, 0.8591], ["Ta", 0.7324, 0.8571, 0.7511], ["Ho", 0.2109, 0.1551, 0.7481], ["O", 0.4695, 0.335, 0.8265], ["Ho", 0.5895, 0.8754, 0.8131], ["O", 0.0029, 0.0183, 0.651], ["Ho", 0.1707, 0.6717, 0.6827], ["Ta", 0.0897, 0.4131, 0.7341], ["O", 0.4911, 0.5083, 0.6535], ["O", 0.7287, 0.5439, 0.7285], ["O", 0.4325, 0.0747, 0.8481], ["O", 0.2504, 0.5461, 0.7118], ["O", 0.8459, 0.6747, 0.6545], ["O", 0.1749, 0.8535, 0.6539]]}, "structure_after_r2scan": {"lattice_angstrom": [[9.228, 5.328, 0.0], [-9.228, 5.328, 0.0], [0.0, 0.0, 44.591]], "sites_fractional": [["Si", 0.9955, 0.5008, 0.6154], ["Si", 0.1664, 0.8364, 0.6164], ["Si", 0.0029, 0.0037, 0.6156], ["Si", 0.1649, 0.3344, 0.6149], ["Si", 0.3328, 0.6659, 0.6139], ["Si", 0.3329, 0.1741, 0.616], ["Si", 0.4981, 0.5024, 0.6167], ["Si", 0.6705, 0.8349, 0.6147], ["Si", 0.5004, 0.9972, 0.6148], ["Si", 0.664, 0.3338, 0.6149], ["Si", 0.8326, 0.666, 0.6169], ["Si", 0.8329, 0.167, 0.6067], ["C", 0.1651, 0.6679, 0.6016], ["C", 0.3342, 0.0035, 0.6023], ["C", 0.1665, 0.1691, 0.6005], ["C", 0.332, 0.5003, 0.6004], ["C", 0.5011, 0.8329, 0.6003], ["C", 0.4995, 0.3363, 0.601], ["C", 0.6672, 0.6667, 0.6016], ["C", 0.8355, 0.0016, 0.6], ["C", 0.6648, 0.166, 0.6004], ["C", 0.8313, 0.5003, 0.6008], ["C", 0.9994, 0.8338, 0.6017], ["C", 0.9988, 0.336, 0.6005], ["Si", 0.1659, 0.6672, 0.5588], ["Si", 0.3329, 0.0004, 0.5591], ["Si", 0.1673, 0.1671, 0.5585], ["Si", 0.3337, 0.4998, 0.5585], ["Si", 0.4998, 0.8325, 0.5582], ["Si", 0.4997, 0.3345, 0.5588], ["Si", 0.6663, 0.6658, 0.559], ["Si", 0.8339, 0.9996, 0.5573], ["Si", 0.6657, 0.1664, 0.5574], ["Si", 0.8329, 0.5009, 0.5586], ["Si", 0.0001, 0.833, 0.559], ["Si", 0.0004, 0.3344, 0.5574], ["C", 0.1667, 0.5, 0.5441], ["C", 0.3333, 0.8333, 0.5441], ["C", 0.1667, 1.0, 0.5441], ["C", 0.3333, 0.3333, 0.5441], ["C", 0.5, 0.6667, 0.5441], ["C", 0.5, 0.1667, 0.5441], ["C", 0.6667, 0.5, 0.5441], ["C", 0.8333, 0.8333, 0.5441], ["C", 0.6667, 1.0, 0.5441], ["C", 0.8333, 0.3333, 0.5441], ["C", 0.0, 0.6667, 0.5441], ["C", 0.0, 0.1667, 0.5441], ["Si", 0.1667, 0.5, 0.5016], ["Si", 0.3333, 0.8333, 0.5016], ["Si", 0.1667, 1.0, 0.5016], ["Si", 0.3333, 0.3333, 0.5016], ["Si", 0.5, 0.6667, 0.5016], ["Si", 0.5, 0.1667, 0.5016], ["Si", 0.6667, 0.5, 0.5016], ["Si", 0.8333, 0.8333, 0.5016], ["Si", 0.6667, 1.0, 0.5016], ["Si", 0.8333, 0.3333, 0.5016], ["Si", 0.0, 0.6667, 0.5016], ["Si", 0.0, 0.1667, 0.5016], ["C", 0.1667, 0.6667, 0.4875], ["C", 0.3333, 0.0, 0.4875], ["C", 0.1667, 0.1667, 0.4875], ["C", 0.3333, 0.5, 0.4875], ["C", 0.5, 0.8333, 0.4875], ["C", 0.5, 0.3333, 0.4875], ["C", 0.6667, 0.6667, 0.4875], ["C", 0.8333, 0.0, 0.4875], ["C", 0.6667, 0.1667, 0.4875], ["C", 0.8333, 0.5, 0.4875], ["C", 0.0, 0.8333, 0.4875], ["C", 0.0, 0.3333, 0.4875], ["Si", 0.1667, 0.6667, 0.4452], ["Si", 0.3333, 0.0, 0.4452], ["Si", 0.1667, 0.1667, 0.4452], ["Si", 0.3333, 0.5, 0.4452], ["Si", 0.5, 0.8333, 0.4452], ["Si", 0.5, 0.3333, 0.4452], ["Si", 0.6667, 0.6667, 0.4452], ["Si", 0.8333, 0.0, 0.4452], ["Si", 0.6667, 0.1667, 0.4452], ["Si", 0.8333, 0.5, 0.4452], ["Si", 0.0, 0.8333, 0.4452], ["Si", 0.0, 0.3333, 0.4452], ["C", 1.0, 0.5, 0.4312], ["C", 0.1667, 0.8333, 0.4312], ["C", 0.0, 0.0, 0.4312], ["C", 0.1667, 0.3333, 0.4312], ["C", 0.3333, 0.6667, 0.4312], ["C", 0.3333, 0.1667, 0.4312], ["C", 0.5, 0.5, 0.4312], ["C", 0.6667, 0.8333, 0.4312], ["C", 0.5, 1.0, 0.4312], ["C", 0.6667, 0.3333, 0.4312], ["C", 0.8333, 0.6667, 0.4312], ["C", 0.8333, 0.1667, 0.4312], ["Si", 1.0, 0.5, 0.3887], ["Si", 0.1667, 0.8333, 0.3887], ["Si", 0.0, 0.0, 0.3887], ["Si", 0.1667, 0.3333, 0.3887], ["Si", 0.3333, 0.6667, 0.3887], ["Si", 0.3333, 0.1667, 0.3887], ["Si", 0.5, 0.5, 0.3887], ["Si", 0.6667, 0.8333, 0.3887], ["Si", 0.5, 1.0, 0.3887], ["Si", 0.6667, 0.3333, 0.3887], ["Si", 0.8333, 0.6667, 0.3887], ["Si", 0.8333, 0.1667, 0.3887], ["C", 0.1667, 0.6667, 0.3746], ["C", 0.3333, 0.0, 0.3746], ["C", 0.1667, 0.1667, 0.3746], ["C", 0.3333, 0.5, 0.3746], ["C", 0.5, 0.8333, 0.3746], ["C", 0.5, 0.3333, 0.3746], ["C", 0.6667, 0.6667, 0.3746], ["C", 0.8333, 0.0, 0.3746], ["C", 0.6667, 0.1667, 0.3746], ["C", 0.8333, 0.5, 0.3746], ["C", 0.0, 0.8333, 0.3746], ["C", 0.0, 0.3333, 0.3746], ["H", 0.1667, 0.6667, 0.3506], ["H", 0.3333, 0.0, 0.3506], ["H", 0.1667, 0.1667, 0.3506], ["H", 0.3333, 0.5, 0.3506], ["H", 0.5, 0.8333, 0.3506], ["H", 0.5, 0.3333, 0.3506], ["H", 0.6667, 0.6667, 0.3506], ["H", 0.8333, 0.0, 0.3506], ["H", 0.6667, 0.1667, 0.3506], ["H", 0.8333, 0.5, 0.3506], ["H", 0.0, 0.8333, 0.3506], ["H", 0.0, 0.3333, 0.3506], ["Si", 0.9988, 0.4996, 0.9996], ["Si", 0.1623, 0.8268, 0.9996], ["Si", 0.9974, 0.9959, 0.0003], ["Si", 0.1684, 0.3326, 0.9995], ["Si", 0.3339, 0.6672, 0.0002], ["Si", 0.3322, 0.1629, 0.9988], ["Si", 0.5023, 0.4992, 0.9995], ["Si", 0.6641, 0.836, 0.0009], ["Si", 0.4978, 0.9963, 0.9997], ["Si", 0.6673, 0.329, 0.9979], ["Si", 0.8355, 0.6657, 0.0019], ["Si", 0.8384, 0.1643, 0.0001], ["C", 0.1657, 0.6634, 0.014], ["C", 0.3311, 0.9967, 0.0132], ["C", 0.166, 0.1646, 0.0134], ["C", 0.3347, 0.4991, 0.013], ["C", 0.4983, 0.8326, 0.0151], ["C", 0.5005, 0.3307, 0.0127], ["C", 0.6674, 0.6676, 0.0136], ["C", 0.8335, 0.9979, 0.0147], ["C", 0.6682, 0.1639, 0.0127], ["C", 0.8312, 0.4964, 0.0139], ["C", 0.0002, 0.8326, 0.0147], ["C", 0.0024, 0.3343, 0.0134], ["Si", 0.1664, 0.666, 0.0563], ["Si", 0.3327, 0.9992, 0.056], ["Si", 0.1665, 0.1662, 0.0561], ["Si", 0.3333, 0.4996, 0.0561], ["Si", 0.4996, 0.8334, 0.0568], ["Si", 0.5003, 0.3327, 0.0558], ["Si", 0.6666, 0.6668, 0.0564], ["Si", 0.8333, 0.9995, 0.0567], ["Si", 0.6669, 0.1662, 0.0558], ["Si", 0.8325, 0.4987, 0.0563], ["Si", 0.0003, 0.8337, 0.0567], ["Si", 0.0007, 0.3339, 0.0561], ["C", 0.1667, 0.5, 0.0705], ["C", 0.3333, 0.8333, 0.0705], ["C", 0.1667, 1.0, 0.0705], ["C", 0.3333, 0.3333, 0.0705], ["C", 0.5, 0.6667, 0.0705], ["C", 0.5, 0.1667, 0.0705], ["C", 0.6667, 0.5, 0.0705], ["C", 0.8333, 0.8333, 0.0705], ["C", 0.6667, 1.0, 0.0705], ["C", 0.8333, 0.3333, 0.0705], ["C", 0.0, 0.6667, 0.0705], ["C", 0.0, 0.1667, 0.0705], ["Si", 0.1667, 0.5, 0.1129], ["Si", 0.3333, 0.8333, 0.1129], ["Si", 0.1667, 1.0, 0.1129], ["Si", 0.3333, 0.3333, 0.1129], ["Si", 0.5, 0.6667, 0.1129], ["Si", 0.5, 0.1667, 0.1129], ["Si", 0.6667, 0.5, 0.1129], ["Si", 0.8333, 0.8333, 0.1129], ["Si", 0.6667, 1.0, 0.1129], ["Si", 0.8333, 0.3333, 0.1129], ["Si", 0.0, 0.6667, 0.1129], ["Si", 0.0, 0.1667, 0.1129], ["C", 0.1667, 0.6667, 0.1271], ["C", 0.3333, 0.0, 0.1271], ["C", 0.1667, 0.1667, 0.1271], ["C", 0.3333, 0.5, 0.1271], ["C", 0.5, 0.8333, 0.1271], ["C", 0.5, 0.3333, 0.1271], ["C", 0.6667, 0.6667, 0.1271], ["C", 0.8333, 0.0, 0.1271], ["C", 0.6667, 0.1667, 0.1271], ["C", 0.8333, 0.5, 0.1271], ["C", 0.0, 0.8333, 0.1271], ["C", 0.0, 0.3333, 0.1271], ["Si", 0.1667, 0.6667, 0.1694], ["Si", 0.3333, 0.0, 0.1694], ["Si", 0.1667, 0.1667, 0.1694], ["Si", 0.3333, 0.5, 0.1694], ["Si", 0.5, 0.8333, 0.1694], ["Si", 0.5, 0.3333, 0.1694], ["Si", 0.6667, 0.6667, 0.1694], ["Si", 0.8333, 0.0, 0.1694], ["Si", 0.6667, 0.1667, 0.1694], ["Si", 0.8333, 0.5, 0.1694], ["Si", 0.0, 0.8333, 0.1694], ["Si", 0.0, 0.3333, 0.1694], ["C", 1.0, 0.5, 0.1834], ["C", 0.1667, 0.8333, 0.1834], ["C", 0.0, 0.0, 0.1834], ["C", 0.1667, 0.3333, 0.1834], ["C", 0.3333, 0.6667, 0.1834], ["C", 0.3333, 0.1667, 0.1834], ["C", 0.5, 0.5, 0.1834], ["C", 0.6667, 0.8333, 0.1834], ["C", 0.5, 1.0, 0.1834], ["C", 0.6667, 0.3333, 0.1834], ["C", 0.8333, 0.6667, 0.1834], ["C", 0.8333, 0.1667, 0.1834], ["Si", 1.0, 0.5, 0.2259], ["Si", 0.1667, 0.8333, 0.2259], ["Si", 0.0, 0.0, 0.2259], ["Si", 0.1667, 0.3333, 0.2259], ["Si", 0.3333, 0.6667, 0.2259], ["Si", 0.3333, 0.1667, 0.2259], ["Si", 0.5, 0.5, 0.2259], ["Si", 0.6667, 0.8333, 0.2259], ["Si", 0.5, 1.0, 0.2259], ["Si", 0.6667, 0.3333, 0.2259], ["Si", 0.8333, 0.6667, 0.2259], ["Si", 0.8333, 0.1667, 0.2259], ["C", 0.1667, 0.6667, 0.24], ["C", 0.3333, 0.0, 0.24], ["C", 0.1667, 0.1667, 0.24], ["C", 0.3333, 0.5, 0.24], ["C", 0.5, 0.8333, 0.24], ["C", 0.5, 0.3333, 0.24], ["C", 0.6667, 0.6667, 0.24], ["C", 0.8333, 0.0, 0.24], ["C", 0.6667, 0.1667, 0.24], ["C", 0.8333, 0.5, 0.24], ["C", 0.0, 0.8333, 0.24], ["C", 0.0, 0.3333, 0.24], ["H", 0.1667, 0.6667, 0.264], ["H", 0.3333, 0.0, 0.264], ["H", 0.1667, 0.1667, 0.264], ["H", 0.3333, 0.5, 0.264], ["H", 0.5, 0.8333, 0.264], ["H", 0.5, 0.3333, 0.264], ["H", 0.6667, 0.6667, 0.264], ["H", 0.8333, 0.0, 0.264], ["H", 0.6667, 0.1667, 0.264], ["H", 0.8333, 0.5, 0.264], ["H", 0.0, 0.8333, 0.264], ["H", 0.0, 0.3333, 0.264], ["O", 0.188, 0.0, 0.709], ["Ho", 0.6768, 0.688, 0.9378], ["O", 0.3944, 0.3232, 0.7284], ["O", 0.506, 0.9911, 0.6515], ["O", 0.8759, 0.8207, 0.7352], ["O", 0.0169, 0.7627, 0.9067], ["O", 0.3973, 0.1114, 0.7601], ["O", 0.5782, 0.7504, 0.7184], ["Ho", 0.7617, 0.2149, 0.9279], ["O", 0.7725, 0.4485, 0.8445], ["O", 0.3657, 0.5953, 0.8249], ["Ho", 0.4943, 0.3296, 0.9304], ["O", 0.8295, 0.9141, 0.8151], ["O", 0.1277, 0.6189, 0.7631], ["O", 0.0009, 0.675, 0.7062], ["Ta", 0.5711, 0.023, 0.8673], ["Ta", 0.0513, 0.1631, 0.9369], ["O", 0.6538, 0.8413, 0.9641], ["Ho", 0.3342, 0.1831, 0.8663], ["O", 0.9302, 0.3976, 0.7174], ["O", 0.8439, 0.6689, 0.9648], ["O", 0.1549, 0.3383, 0.6507], ["O", 0.5117, 0.6988, 0.9126], ["O", 0.9809, 0.32, 0.835], ["Ho", 0.3092, 0.3643, 0.6817], ["Ho", 0.9865, 0.8559, 0.6839], ["O", 0.5383, 0.8373, 0.859], ["Ho", 0.2907, 0.858, 0.7519], ["O", 0.8795, 0.6846, 0.8032], ["Ho", 0.9301, 0.6406, 0.7516], ["Ta", 0.8994, 0.3973, 0.8616], ["O", 0.6667, 0.0718, 0.8262], ["O", 0.4908, 0.9855, 0.9627], ["O", 0.9894, 0.4986, 0.6522], ["O", 0.9479, 0.1984, 0.9092], ["O", 0.6726, 0.6383, 0.8519], ["O", 0.6165, 0.9956, 0.9102], ["O", 0.0752, 0.9126, 0.8421], ["Ho", 0.3789, 0.0491, 0.6812], ["O", 0.3347, 0.6705, 0.6508], ["O", 0.0713, 0.0964, 0.7897], ["Ho", 0.2384, 0.9661, 0.9283], ["O", 0.3316, 0.1593, 0.962], ["Ho", 0.8036, 0.4633, 0.683], ["Ta", 0.9296, 0.6019, 0.9325], ["O", 0.3233, 0.8269, 0.9109], ["O", 0.4406, 0.1399, 0.9042], ["O", 0.5171, 0.5055, 0.9626], ["O", 0.7245, 0.9712, 0.7666], ["O", 0.74, 0.5384, 0.9159], ["O", 0.6609, 0.3213, 0.6507], ["O", 0.7323, 0.2178, 0.8771], ["O", 0.3455, 0.6828, 0.9638], ["Ta", 0.9962, 0.9001, 0.8046], ["O", 0.331, 0.1874, 0.6529], ["O", 0.4223, 0.8851, 0.7896], ["O", 0.5782, 0.2066, 0.7087], ["O", 0.9289, 0.4564, 0.9045], ["O", 0.8626, 0.1627, 0.9638], ["O", 0.1061, 0.8782, 0.7706], ["O", 0.0493, 0.5903, 0.8489], ["Ho", 0.6336, 0.497, 0.8125], ["O", 0.6864, 0.8488, 0.6505], ["O", 0.416, 0.3875, 0.8895], ["O", 0.353, 0.8488, 0.7053], ["O", 0.6691, 0.3203, 0.9606], ["Ho", 0.5016, 0.1246, 0.8038], ["O", 0.1416, 0.8098, 0.9634], ["Ta", 0.4628, 0.8272, 0.9341], ["Ho", 0.8914, 0.138, 0.8002], ["O", 0.1691, 0.3239, 0.9619], ["O", 0.097, 0.238, 0.7238], ["Ho", 0.1528, 0.5374, 0.8094], ["Ho", 0.4671, 0.5939, 0.8684], ["Ta", 0.5558, 0.3063, 0.7395], ["O", 0.6479, 0.3369, 0.7796], ["O", 0.9919, 0.9951, 0.9626], ["Ho", 0.5164, 0.8153, 0.678], ["O", 0.6113, 0.6649, 0.7805], ["O", 0.0531, 0.3491, 0.7776], ["O", 0.985, 0.5043, 0.9627], ["O", 0.1591, 0.1156, 0.9103], ["Ho", 0.905, 0.6909, 0.8589], ["Ta", 0.7019, 0.801, 0.7494], ["Ho", 0.1937, 0.1192, 0.7471], ["O", 0.4484, 0.2854, 0.8255], ["Ho", 0.5629, 0.8204, 0.8106], ["O", 0.0009, 0.0041, 0.6513], ["Ho", 0.1647, 0.6495, 0.6821], ["Ta", 0.0852, 0.4, 0.7353], ["O", 0.4843, 0.5013, 0.6531], ["O", 0.714, 0.4935, 0.7283], ["O", 0.417, 0.0332, 0.8498], ["O", 0.2431, 0.5243, 0.7104], ["O", 0.8393, 0.6594, 0.6538], ["O", 0.1703, 0.8409, 0.654]]}, "definitions": "The barrier for holes is the channel's valence edge less the insulator's, and that for electrons is the insulator's conduction edge less the channel's. By our own rule, the glass's valence edge passes over one filled level for every 20 anions, which in oxides usually puts it 0.2 to 0.7 eV under the highest, and with nitrogen can put it further. Its conduction edge passes over up to as many empty levels that are spread over fewer than ten atoms.", "run_times": ["r²SCAN and HSE06 on the channel's crystal in our DFT code (8 atoms): 8 s on 16 vCPUs (Intel Xeon).", "melt, quench and vibrations of the glass with PET-MAD, 6 runs (95 atoms): 1,827 to 1,907 s each on 4 vCPUs (AMD EPYC).", "r²SCAN relaxation of the glass in our DFT code, 6 runs (95 atoms): 103 to 598 s each on 16 vCPUs (AMD EPYC).", "levels of the glass in our DFT code, once with HSE06 and twice with dielectric-dependent PBE0, 6 runs (95 atoms): 207 to 459 s each on 16 vCPUs (AMD EPYC, Intel Xeon).", "melt and quench of the insulator on the channel with PET-MAD, 10 runs (264 atoms): 748 to 2,140 s each on 16 vCPUs (AMD EPYC, Intel Xeon).", "r²SCAN relaxation of the stack in our DFT code, 10 runs (360 atoms): 237 to 390 s each on 16 vCPUs (AMD EPYC, Intel Xeon)."]}